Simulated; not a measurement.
{"formula": "Ca2Pt3AuSn4", "space_group": "P-4m2", "property": "relaxed structure and formation energy", "method": {"name": "r²SCAN", "program": "our DFT code", "known_error": "On alloys and other crystals with few anions or none in our tests, it missed measured formation enthalpies by 0.05 eV per atom and volumes by 1.5% on average. Its competing phases and elements may have used any of our builds. Put on one zero, their energies agreed within 0.13 meV per atom in nine of ten, but about one magnetic run in fifty ended in another state."}, "notes": ["A learned potential took the relaxation's first steps, and DFT finished it. No distortion of lower symmetry was looked for, except any that an order of spins or orbitals brings, so the crystal may be unstable against one.", "The values with spin–orbit coupling rest on a further run, with no atom moved. All the others leave it out. In our tests on six compounds, our DFT code and VASP differed by 0.01 eV per atom on average in the coupling's effect on the formation energy.", "The hull is built from a list of measured and predicted phases of these elements, in the same method. Most of those were relaxed by a learned potential and then loosely by DFT, which in a few left the potential's cell as it was.", "In our tests the cohesive energies of 22 transition metals missed by 0.4 eV per atom on average, and a compound carries its elements' errors in proportion.", "The states at the Fermi level are averaged over about 0.1 eV.", "A label such as Pt1 counts that element's sites, in the structure's order.", "The formation energy is relative to fcc Ca, fcc Pt, fcc Au and grey Sn.", "Our list of phases has no other structure of this formula, so none was compared.", "r²SCAN puts grey tin, the reference for Sn, about 0.1 eV per atom too far below white tin, the metal (against the real difference in Mehl et al., arXiv:2010.07168). So a metal's formation energy can be about 0.1 eV too high for each Sn atom, as our fit to measured intermetallics also finds, with a wide scatter. That changes its energy above the hull only where elemental Sn is a competing phase."], "structure": {"cell": {"a": 4.603, "c": 10.74}, "sites": [["Ca", "2g", 0, 0.5, 0.243], ["Pt", "1a", 0, 0, 0], ["Pt", "2g", 0, 0.5, 0.6267], ["Au", "1b", 0.5, 0.5, 0], ["Sn", "1c", 0.5, 0.5, 0.5], ["Sn", "1d", 0, 0, 0.5], ["Sn", "2g", 0, 0.5, 0.8686]], "relaxed_in": "r²SCAN", "before_relaxation": {"source": "a calculated one from the Alexandria database", "space_group": "P-4m2", "cell": {"a": 4.611, "c": 10.945}, "sites": [["Ca", "2g", 0, 0.5, 0.2424], ["Pt", "1a", 0, 0, 0], ["Pt", "2g", 0, 0.5, 0.6289], ["Au", "1b", 0.5, 0.5, 0], ["Sn", "1c", 0.5, 0.5, 0.5], ["Sn", "1d", 0, 0, 0.5], ["Sn", "2g", 0, 0.5, 0.868]]}}, "values": {"formation_energy_eV_per_atom": -0.723, "energy_above_hull_meV_per_atom": 60, "cohesive_energy_eV_per_atom": 4.49, "band_gap_eV": 0.0, "states_at_fermi_level_per_eV_per_atom": 0.38, "unenhanced_sommerfeld_coefficient_mJ_per_K2_per_mol_of_atoms": 0.9, "density_g_per_cm3": 9.76, "volume_Å3_per_atom": 22.76, "magnetic_order": "none", "formation_energy_with_spin_orbit_eV_per_atom": -0.705, "band_gap_with_spin_orbit_eV": 0.0, "states_at_fermi_level_with_spin_orbit_per_eV_per_atom": 0.38, "dimensions_of_bonding": 3, "is_polar": false, "nearest_neighbours_Å": {"Pt–Sn": 2.6, "Au–Sn": 2.7, "Ca–Sn": 3.47}, "neighbours": {"Ca": "8 Sn (4 at 3.47 and 4 at 3.59 Å), 6 Pt (2 at 3.48 and 4 at 3.54 Å) and 2 Au at 3.48 Å [1 more Sn at 4.02 Å]", "Pt1": "4 Sn at 2.70 Å, 4 Au at 3.25 Å and 4 Ca at 3.48 Å", "Pt2": "5 Sn (1 at 2.60 and 4 at 2.67 Å) and 4 Ca at 3.54 Å", "Au": "4 Sn at 2.70 Å, 4 Pt at 3.25 Å and 4 Ca at 3.48 Å", "Sn1 and Sn2": "4 Pt at 2.67 Å, 4 Sn at 3.25 Å and 4 Ca at 3.59 Å [distorted cuboctahedron]", "Sn3": "3 Pt (1 at 2.60 and 2 at 2.70 Å), 2 Au at 2.70 Å and 4 Ca at 3.47 Å [1 more Ca at 4.02 Å]"}, "lowest_mixture_of_other_formulas": [{"formula": "PtSn", "space_group": "P6_3/mmc", "share_of_atoms": 0.4, "formation_energy_eV_per_atom": -0.607, "structure_is_from": "the Materials Project"}, {"formula": "CaAuSn", "space_group": "Pnma", "share_of_atoms": 0.3, "formation_energy_eV_per_atom": -0.802, "structure_is_from": "the Materials Project"}, {"formula": "CaPtSn", "space_group": "Pnma", "share_of_atoms": 0.3, "formation_energy_eV_per_atom": -1.0, "structure_is_from": "the Materials Project"}], "energy_above_that_mixture_meV_per_atom": 60}, "notes_on_the_results": {"notes": ["No lower state came from starting with parallel spins."]}, "run_times": {"relaxation_and_ground_state": ["The learned potential PET-MAD, first guess at the structure, which DFT may not use (10 atoms): 11 s on 4 vCPUs (Intel Xeon).", "Our DFT code, r²SCAN single point, 5 runs (10 atoms): from 13 s (75 k-points, spin-polarised) to 28 s (384 k-points) on 4 vCPUs, summing to 1.8 min.", "Our DFT code, r²SCAN relaxation (10 atoms, 192 k-points, 5 steps): 12 s on 16 vCPUs (AMD EPYC).", "Our DFT code, r²SCAN single point with band energies (10 atoms, 196 k-points, bands at 121 k-points): 22 s on 16 vCPUs (AMD EPYC).", "Our DFT code, r²SCAN single point with density of states (10 atoms, 147 k-points, 1,176-point k-mesh for the density of states): 13 s on 16 vCPUs (AMD EPYC).", "Our DFT code, r²SCAN+SOC single point with density of states (10 atoms, 147 k-points, 1,176-point k-mesh for the density of states): 54 s on 16 vCPUs (AMD EPYC).", "Together these used 35 vCPU-minutes."]}}